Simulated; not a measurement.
{"formula": "GdFeO3", "space_group": "Pnma", "property": "relaxed structure and ground state", "method": {"name": "PBE", "program": "dft", "in_general": "The crystal is relaxed with density functional theory in a plane-wave PAW code, using PBE, a GGA functional, with spin. DFT starts from a learned potential's guess (PET-MAD or PET-OMat) where that lies near the starting structure, and from the starting structure too where the guess goes far. A few collinear magnetic orders are tried wherever a moment survives, and the relaxation keeps the starting symmetry unless such an order lowers it. All this is at 0 K, for perfectly ordered crystals, without zero-point energy, spin–orbit coupling, a Hubbard U or long-range dispersion forces."}, "values": {"volume_Å3_per_atom": 11.69, "density_g_per_cm3": 7.42, "formation_energy_eV_per_atom": -2.377, "band_gap_eV": 0.61, "least_direct_gap_eV": 0.61, "magnetic_order": "antiferromagnetic", "net_spin_moment_μB_per_formula_unit": 0.0, "largest_atomic_spin_moment_μB": 6.79}, "structure": {"cell": {"a": 5.678, "b": 7.693, "c": 5.351}, "sites": [["Gd", "4c", 0.0682, 0.25, 0.4817], ["Fe", "4a", 0, 0, 0], ["O", "4c", 0.4645, 0.25, 0.6059], ["O", "8d", 0.1963, 0.5547, 0.6961]], "relaxed_in": "PBE", "starting_structure": "a measured one from the Crystallography Open Database", "before_relaxation": {"space_group": "Pnma", "cell": {"a": 5.609, "b": 7.669, "c": 5.349}, "sites": [["Gd", "4c", 0.0629, 0.25, 0.4846], ["Fe", "4a", 0, 0, 0], ["O", "4c", 0.4569, 0.25, 0.6116], ["O", "8d", 0.1979, 0.5521, 0.696]]}}, "measured": ["Measured at an unlisted temperature: a = 5.609 Å, b = 7.669 Å and c = 5.349 Å (Blasco et al., Journal of Solid State Chemistry 179, 898, 2006; COD 1528359). The relaxed volume is 1.6% larger. In the measured cell, the relaxed fractional coordinates put every atom within 0.06 Å of its measured place."], "notes_on_the_results": {"notes": ["Relaxed GdFeO₃: space group Pnma, 20 atoms in the primitive cell, 11.69 Å³ per atom, 7.42 g/cm³", "Neighbours: Gd has 8 O at 2.28 to 2.71 Å [1 more O at 3.20 Å]. Fe has 6 O (4 at 2.02 and 2 at 2.06 Å) [FeO₆ octahedron]. O1 has 2 Fe at 2.02 Å (145° apart) and 2 Gd at 2.28 and 2.35 Å. O2 has 2 Fe at 2.02 and 2.06 Å (146° apart) and 3 Gd (1 at 2.33, 1 at 2.53 and 1 at 2.71 Å). The shortest Gd–Fe distance is 3.12 Å, Gd–Gd 3.77 Å and Fe–Fe 3.85 Å.", "Formation energy: −2.377 eV per atom, from hcp Gd (space group P6_3/mmc, antiferromagnetic in PBE, unlike the real metal), ferromagnetic bcc Fe (space group Im-3m) and O₂ molecules.", "Magnetism: undecided, since the lowest states are too close to rank with confidence. One has a net moment of 3.5 μB per formula unit, and the results here are for another, which is antiferromagnetic, with no net moment. Fe spins are opposed in all of the Fe–Fe pairs at 3.85 Å and in all at 3.90 Å. Gd spins are opposed in all of the Gd–Gd pairs at 3.77 Å and in all at 3.93 Å. The spins form (011) layers 1.0 to 1.2 Å apart, two up and two down. The pairs of Fe spins that O bridges at over 140° are Fe–O–Fe at 3.85 Å (145°) and 3.90 Å (146°), all opposed. The moments within atomic spheres, whose radii are about 0.4 of each atom's shortest bond and so grow with it, are Gd ±6.79, Fe ±3.54 μB.", "This is the lowest state found from 50 collinear starts. On one structure close to the final one, rougher runs with fewer k-points give the states these energies in meV per Gd or Fe atom, by the share of pairs that are opposed: this order (all of Fe–Fe at 3.85 Å, all at 3.90 Å, all of Gd–Gd at 3.77 Å and half of Fe–Gd at 3.12 Å), −121; all of Fe–Fe at 3.85 Å, all at 3.90 Å, none of Gd–Gd at 3.77 Å and half of Fe–Gd at 3.12 Å, −120; none of Fe–Fe at 3.85 Å, all at 3.90 Å, all of Gd–Gd at 3.77 Å and all of Fe–Gd at 3.12 Å, −75; Fe opposed to Gd (none of Fe–Fe at 3.85 Å, none at 3.90 Å, none of Gd–Gd at 3.77 Å and all of Fe–Gd at 3.12 Å), −12.1; parallel, 0. With each relaxed and with the full k-points, this state lies 92 meV per Gd or Fe atom below parallel spins. The list leaves out further states, from −72 up. In the list, the states at −75, −12.1 and 0 are metals.", "Band gap (PBE): 0.61 eV, direct, at the zone-boundary point k = (0, 0.5, 0.5). Here k is in the reciprocal axes of the conventional cell."]}, "run_times": {"this_calculation": ["PBE single point, 36 runs (20 atoms, spin-polarised): from 16 s (36 k-points) to 1.8 min (90 k-points, light settings) on 4 vCPUs, summing to 29 min.", "PBE single point, 21 runs (spin-polarised): from 13 s (20 atoms, 90 k-points, light settings) to 88 s (20 atoms, 168 k-points) on 16 vCPUs, summing to 11 min.", "PBE relaxation, 4 runs (20 atoms, spin-polarised): from 1.8 min (180 k-points, 10 steps) to 5.6 min (90 k-points, 9 steps) on 16 vCPUs, summing to 12 min.", "PBE single point with band energies, 2 runs (20 atoms, 180 k-points, spin-polarised): 63 s (bands at 38 k-points) and 2.5 min (bands at 166 k-points) on 16 vCPUs.", "Together these used 9.1 vCPU-hours."]}}